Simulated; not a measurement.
{"formula": "Ca2Y3Si3O13", "space_group": "P6_3/m", "property": "phonon spectrum", "method": {"name": "harmonic phonons by finite displacements in r²SCAN", "program": "Our DFT code for the forces and phonopy 4.13 for the interpolation, with our own scripts for the force constants and sums", "known_error": "In our tests of r²SCAN, 11 of 136 crystals with a measured structure had an imaginary mode, and in 7 crystals whose lowest mode was at 20i to 73i cm⁻¹, VASP's lay within 9 cm⁻¹ of it."}, "notes": ["The force constants are from frozen waves at 4 distinct wavevectors, on a superlattice that is at least 13 Å across.", "The zone's boundary is listed only where a wave doubles the cell.", "The dispersion's lines are in the reciprocal axes of the conventional cell, and run from Γ up to the wave that doubles the primitive cell. A point with * is interpolated, which is least sure for the lowest branches, and can make a real mode imaginary. Without the LO–TO splitting, its longitudinal modes may be too low at ζ = 0, and any interpolated point is less sure. Only the lowest and the highest modes are listed, and … stands for the rest.", "A negative frequency is an imaginary one.", "The remaining notes are on the crystal's structure and ground state.", "Where the moments lie on non-metals, the gap in r²SCAN can be far narrower than a hybrid functional's.", "r²SCAN can choose the wrong magnetic order, or give one to a crystal that really has none."], "caution": "Some of these results are doubtful; see the notes after them.", "values": {"has_imaginary_modes": true, "most_imaginary_frequency_cm-1": -52, "most_imaginary_at": "Γ", "highest_frequency_cm-1": 1017, "optical_frequencies_at_gamma_cm-1": [-52, -52, 93, 93, 95, 98, 98, 106, 110, 110, 130, 130, 134, 134, 136, 145, 145, 149, 153, 155, 166, 172, 176, 176, 179, 183, 183, 198, 198, 212, 215, 215, 219, 219, 219, 224, 228, 228, 231, 235, 235, 237, 248, 248, 253, 253, 254, 256, 265, 265, 282, 282, 284, 285, 285, 285, 292, 302, 314, 314, 318, 319, 332, 332, 339, 355, 355, 355, 355, 373, 382, 382, 388, 388, 424, 424, 428, 428, 456, 456, 465, 477, 477, 490, 508, 508, 514, 514, 521, 521, 531, 535, 539, 544, 544, 554, 575, 586, 586, 862, 862, 866, 866, 870, 870, 870, 874, 874, 880, 880, 901, 925, 925, 934, 938, 940, 940, 964, 964, 975, 975, 985, 1017], "frequencies_at_zone_boundary_cm-1": {"M": [-35, 40, 73, 73, 74, 78, 94, 95, 96, 106, 108, 115, 116, 120, 128, 128, 136, 142, 144, 146, 155, 155, 161, 162, 162, 170, 173, 177, 177, 177, 185, 190, 195, 203, 205, 208, 223, 226, 227, 233, 233, 233, 238, 244, 244, 247, 255, 258, 259, 259, 260, 274, 275, 278, 285, 288, 293, 297, 298, 302, 312, 312, 313, 317, 322, 326, 333, 337, 346, 348, 355, 360, 373, 378, 385, 390, 403, 417, 421, 428, 429, 456, 468, 468, 479, 480, 483, 512, 514, 516, 520, 522, 523, 524, 530, 532, 546, 552, 561, 570, 588, 592, 860, 860, 867, 868, 870, 871, 872, 873, 874, 882, 884, 898, 925, 927, 933, 933, 945, 957, 964, 971, 976, 999, 1001, 1011], "L": [58, 58, 80, 80, 95, 95, 101, 101, 113, 113, 121, 121, 123, 123, 134, 134, 144, 144, 150, 150, 154, 154, 165, 165, 169, 169, 185, 185, 193, 193, 193, 193, 197, 197, 215, 215, 224, 224, 229, 229, 235, 235, 237, 237, 244, 244, 248, 248, 255, 255, 267, 267, 274, 274, 280, 280, 281, 281, 291, 291, 295, 295, 331, 331, 333, 333, 337, 337, 346, 346, 360, 360, 396, 396, 396, 396, 415, 415, 429, 429, 438, 438, 461, 461, 491, 491, 496, 496, 503, 503, 517, 517, 524, 524, 542, 542, 555, 555, 562, 562, 570, 570, 860, 860, 868, 868, 868, 868, 889, 889, 894, 894, 897, 897, 927, 927, 935, 935, 952, 952, 966, 966, 977, 977, 1000, 1000], "A": [69, 69, 69, 69, 81, 81, 98, 98, 98, 98, 116, 116, 116, 116, 152, 152, 152, 152, 152, 152, 158, 158, 166, 166, 166, 166, 171, 171, 193, 193, 198, 198, 198, 198, 211, 211, 231, 231, 231, 231, 232, 232, 237, 237, 237, 237, 242, 242, 266, 266, 266, 266, 274, 274, 274, 274, 277, 277, 280, 280, 308, 308, 330, 330, 330, 330, 334, 334, 358, 358, 358, 358, 397, 397, 397, 397, 417, 417, 441, 441, 441, 441, 444, 444, 490, 490, 490, 490, 515, 515, 515, 515, 521, 521, 551, 551, 560, 560, 560, 560, 567, 567, 861, 861, 866, 866, 866, 866, 888, 888, 888, 888, 922, 922, 932, 932, 932, 932, 944, 944, 968, 968, 968, 968, 1000, 1000]}, "dispersion_cm-1": {"(ζ, 0, 0)": {"ζ = 0": [-52, -52, 0, 0, 0, 93, 93, 95, 98, 98, 106, 110, 110, 130, 130, 134, 134, 136, 145, 145, 149, 153, 155, 166, "…", 940, 940, 964, 964, 975, 975, 985, 1017], "ζ = 1/4*": [-45, -32, 40, 46, 70, 88, 92, 96, 97, 104, 106, 108, 110, 123, 128, "…", 967, 970, 978, 995, 1017], "ζ = 1/2": [-35, 40, 73, 73, 74, 78, 94, 95, 96, 106, 108, 115, 116, 120, 128, "…", 971, 976, 999, 1001, 1011]}, "(ζ, ζ, 0)": {"ζ = 0": [-52, -52, 0, 0, 0, 93, 93, 95, 98, 98, 106, 110, 110, 130, 130, 134, 134, 136, 145, 145, 149, 153, 155, 166, "…", 940, 940, 964, 964, 975, 975, 985, 1017], "ζ = 1/3*": [-31, 59, 59, 79, 84, 84, 90, 90, 91, 100, 109, 120, 120, 125, 125, 125, 135, 135, 150, 150, 156, 156, 157, "…", 957, 964, 974, 974, 1006, 1007, 1007], "ζ = 1/2": [-35, 40, 73, 73, 74, 78, 94, 95, 96, 106, 108, 115, 116, 120, 128, "…", 971, 976, 999, 1001, 1011]}, "(0, 0, ζ)": {"ζ = 0": [-52, -52, 0, 0, 0, 93, 93, 95, 98, 98, 106, 110, 110, 130, 130, 134, 134, 136, 145, 145, 149, 153, 155, 166, "…", 940, 940, 964, 964, 975, 975, 985, 1017], "ζ = 1/4*": [7, 7, 61, 61, 85, 85, 85, 95, 95, 95, 98, 115, 115, 133, 133, 143, 143, 146, 146, 148, 152, 153, 155, "…", 948, 965, 965, 972, 972, 989, 1012], "ζ = 1/2": [69, 69, 69, 69, 81, 81, 98, 98, 98, 98, 115, 115, 115, 115, 152, 152, 152, 152, 152, 152, 158, 158, 167, 167, 167, 167, 171, 171, 193, 193, 198, 198, 198, 198, 211, 211, 231, 231, 231, 231, 232, 232, 237, 237, 237, 237, "…", 922, 922, 932, 932, 932, 932, 944, 944, 968, 968, 968, 968, 1000, 1000]}}, "density_of_states": {"bin_width_cm-1": 100, "percent_of_modes": [6, 20, 22, 12, 9, 12, 0, 0, 9, 9, 1], "percent_imaginary": 0.3}, "mean_frequency_cm-1": null, "zero_point_energy_meV_per_atom": null, "vibrational_entropy_J_per_K_mol_atoms": null, "isochoric_heat_capacity_J_per_K_mol_atoms": null}, "structure": {"cell": {"a": 9.392, "c": 6.848}, "sites": [["Ca", "4f", "1/3", "2/3", 0.0023], ["Y", "6h", 0.0057, 0.2567, 0.25], ["Si", "6h", 0.3873, 0.3651, 0.25], ["O", "2a", 0, 0, 0.25], ["O", "6h", 0.1755, 0.7008, 0.25], ["O", "6h", 0.5275, 0.1147, 0.25], ["O", "12i", 0.0891, 0.3277, 0.5647]], "relaxed_in": "r²SCAN", "starting_structure": "a calculated one from the Materials Project"}, "ground_state": {"method": "r²SCAN", "program": "our DFT code", "energy_above_hull_meV_per_atom": 37, "magnetic_order": "ferromagnetic", "kind_of_order_is_decided_in_this_method": false}, "notes_on_the_results": {"notes": ["Those differ slightly, which adds to the error of any difference between the runs, and can by itself fail a check.", "No Born charges could be had, so the LO–TO splitting is left out near Γ, and the top of each band of modes may be too low. So may the highest frequency, and any gap between the bands may be too wide or not be real.", "There are imaginary modes at 2 of the 4 wavevectors that were calculated. The lowest calculated mode is 52i cm⁻¹ at Γ. It has 65% of its kinetic energy on O and 22% on Ca. O moves furthest. So the crystal would distort at 0 K, unless zero-point motion prevents it. Heat can make such a structure stable, which harmonic phonons can't show.", "The sums over the modes don't count as values, since they need every mode to be real. With every imaginary mode, which is 0.3% of all, taken as a real one of the same size, the sums over the zone give a mean frequency of 411 cm⁻¹, a zero-point energy of 76.4 meV per atom, and at 298 K an entropy of 18.6 and a heat capacity of 17.9 J/(K·mol of atoms). The lowest gap in the spectrum runs from 361 to 373 cm⁻¹.", "The forces are those of its calculated ferromagnetic order at 0 K.", "The remaining notes are on the crystal's structure and ground state.", "The magnetic order is undecided, since the lowest states are too close to rank with confidence."]}, "run_times": {"this_property": ["Our DFT code, r²SCAN single point, 59 runs (spin-polarised): from 42 s (42 atoms, 6×6×6 k-mesh) to 8.1 min (84 atoms, 108 k-points) on 16 vCPUs, summing to 4.9 h.", "Our DFT code, r²SCAN single point, 11 runs (84 atoms, 108 k-points, spin-polarised): 3.7 to 5.4 min each on 32 vCPUs, summing to 52 min.", "Our DFT code, r²SCAN single point, 38 runs (84 atoms, 108 k-points, spin-polarised): 33 min to 1.7 h each on 16 vCPUs, summing to 37 h.", "Our DFT code, PBEsol single point (42 atoms, 36 k-points, spin-polarised): 27 s on 4 vCPUs (AMD EPYC).", "Our DFT code, PBEsol single point (42 atoms, 216 k-points, spin-polarised): 43 s on 16 vCPUs (AMD EPYC).", "Our DFT code, PBEsol relaxation, 2 runs (42 atoms, 96 k-points, spin-polarised, 7 steps): 22 to 33 s each on 16 vCPUs (AMD EPYC).", "Our DFT code, PBEsol single point with band energies, 2 runs (42 atoms, 216 k-points, spin-polarised): 26 s (bands at 17 k-points) and 63 s (bands at 82 k-points) on 16 vCPUs (AMD EPYC).", "phonopy, phonon spectrum and thermal properties from given force constants (42 atoms): 4 s on 4 vCPUs (Intel Xeon).", "phonopy, phonon density of states from given force constants (42 atoms): 3 s on 4 vCPUs (Intel Xeon).", "phonopy, phonon dispersion from given force constants (42 atoms): 2 s on 4 vCPUs (Intel Xeon).", "Together these used 699 vCPU-hours."]}}